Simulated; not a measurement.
{"formula": "Na5Al3F14", "space_group": "P4/mnc", "property": "relaxed structure and ground state", "method": {"name": "LAK", "program": "VASP 6.6.1", "in_general": "The crystal is relaxed with density functional theory in VASP, a plane-wave PAW code, using LAK, a meta-GGA functional, with spin. DFT starts from a learned potential's guess (PET-MAD or PET-OMat) where that lies near the starting structure, and from the starting structure too where the guess goes far. A few collinear magnetic orders are tried wherever a moment survives, and the relaxation keeps the starting symmetry unless such an order lowers it. All this is at 0 K, for perfectly ordered crystals, without zero-point energy, spin–orbit coupling, a Hubbard U or long-range dispersion forces. VASP gives the energies, forces and stresses, and our own optimiser moves the atoms and the cell, with the stress corrected for the finite cutoff."}, "structure": {"cell": {"a": 6.922, "c": 10.28}, "sites": [["Na", "2a", 0, 0, 0], ["Na", "8g", 0.2201, 0.7201, 0.25], ["Al", "2b", 0, 0, 0.5], ["Al", "4c", 0, 0.5, 0], ["F", "4e", 0, 0, 0.3251], ["F", "8h", 0.2522, 0.5763, 0], ["F", "16i", 0.0419, 0.3185, 0.1219]], "relaxed_in": "LAK", "starting_structure": "a measured one from the Crystallography Open Database", "before_relaxation": {"space_group": "P4/mnc", "cell": {"a": 7.014, "c": 10.402}, "sites": [["Na", "2a", 0, 0, 0], ["Na", "8g", 0.2232, 0.7232, 0.25], ["Al", "2b", 0, 0, 0.5], ["Al", "4c", 0, 0.5, 0], ["F", "4e", 0, 0, 0.3289], ["F", "8h", 0.2523, 0.5642, 0], ["F", "16i", 0.0364, 0.3206, 0.1198]]}}, "values": {"volume_Å3_per_atom": 11.19, "density_g_per_cm3": 3.11, "formation_energy_eV_per_atom": -3.602, "band_gap_eV": 7.73, "least_direct_gap_eV": 7.76, "magnetic_order": "none"}, "measured": ["Measured at an unlisted temperature: a = 7.014 Å and c = 10.402 Å (Jacoboni et al., Journal of Solid State Chemistry, 1981; COD 9012139). The relaxed volume is 3.8% smaller. In the measured cell, the relaxed fractional coordinates put every atom within 0.09 Å of its measured place."], "notes_on_the_results": {"notes": ["Relaxed Na₅Al₃F₁₄: space group P4/mnc, 44 atoms in the primitive cell, 11.19 Å³ per atom, 3.11 g/cm³", "Neighbours: Na1 has 8 F at 2.55 Å [distorted NaF₈ cube]. Na2 has 8 F (4 at 2.22 to 2.26 and 4 at 2.58 to 2.76 Å) [2 more F at 3.31 Å]. Al1 and Al2 have 6 F at 1.79 to 1.82 Å [AlF₆ octahedron]. F1 has 1 Al at 1.80 Å and 4 Na at 2.58 Å. F2 has 2 Al at 1.79 and 1.82 Å (146° apart) and 2 Na at 2.76 Å. F3 has 1 Al at 1.80 Å and 3 Na (1 at 2.22, 1 at 2.26 and 1 at 2.55 Å). The shortest Na–Al distance is 3.35 Å, Al–Al 3.46 Å and Na–Na 3.49 Å.", "Formation energy: −3.602 eV per atom, from bcc Na (space group Im-3m), fcc Al (space group Fm-3m) and F₂ molecules.", "Magnetism: no moments survive from a start with parallel spins.", "Band gap (LAK): 7.73 eV, indirect, from M to Γ. The least direct gap is 7.76 eV, at Γ."]}, "run_times": {"this_calculation": ["The learned potential PET-MAD, first guess at the structure, which DFT may not use (44 atoms): 10 s on 4 vCPUs (Intel Xeon).", "VASP, LAK single point (44 atoms, 18 k-points, spin-polarised, light settings): 18 min on 4 vCPUs (AMD EPYC).", "VASP, LAK single point (44 atoms, 36 k-points): 6.7 min on 16 vCPUs (AMD EPYC).", "The learned potential PET-OMat, finite-difference Hessian to precondition DFT's relaxation (44 atoms): 11 s on 4 vCPUs (Intel Xeon).", "VASP, LAK relaxation (44 atoms, 18 k-points, 3 steps): 11 min on 16 vCPUs (AMD EPYC).", "VASP, LAK single point with band energies (44 atoms, 36 k-points, bands at 50 k-points): 26 min on 16 vCPUs (AMD EPYC).", "Together these used 13 vCPU-hours."]}}